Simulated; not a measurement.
{"formula": "CsTl2TiBr6", "space_group": "C2/m", "property": "relaxed structure and formation energy", "method": {"name": "r²SCAN+U+rVV10 (U = 1.4 eV on Ti)", "program": "our DFT code", "known_error": "On oxides and halides with a U in our tests, it missed measured formation enthalpies by 0.03 eV per atom and volumes by 2% on average. Its competing phases and elements may have used any of our builds. Put on one zero, their energies agreed within 0.13 meV per atom in nine of ten, but about one magnetic run in fifty ended in another state."}, "notes": ["A learned potential took the relaxation's first steps, and DFT finished it. No distortion of lower symmetry was looked for, except any that an order of spins or orbitals brings, so the crystal may be unstable against one.", "The values with spin–orbit coupling rest on a further run, with no atom moved and the spins started along c. All the others leave it out. In our tests on six compounds, our DFT code and VASP differed by 0.01 eV per atom on average in the coupling's effect on the formation energy.", "The hull is built from a list of measured and predicted phases of these elements, in the same method. Most of those were relaxed by a learned potential and then loosely by DFT, which in a few left the potential's cell as it was.", "The energies of the metals with a U, and of O₂, F₂ and Cl₂, each have a shift that is fitted to measured formation enthalpies.", "A label such as Br1 counts that element's sites, in the structure's order.", "The formation energy is relative to bcc Cs, hcp Tl, Ti's fitted energy and solid Br₂.", "Our list of phases has no other structure of this formula, so none was compared.", "Its gap is called direct or indirect in the zone of the magnetic cell, which is twice as large as the crystal's primitive cell and folds its bands.", "In our tests on five chlorides and bromides, the gap in r²SCAN with a U was up to 1.5 eV too narrow.", "r²SCAN+U+rVV10 can choose the wrong magnetic order, or give one to a crystal that really has none.", "A U can give moments to a compound with one d electron that really has none, as it does the metal SrVO₃, and VO₂, whose ions really pair.", "With a U, an order of the d orbitals can distort a crystal far more than it really does."], "caution": "Some of these results are doubtful; see the notes after them.", "values": {"formation_energy_eV_per_atom": -1.339, "energy_above_hull_meV_per_atom": 64, "band_gap_eV": 1.79, "gap_is_direct": false, "least_direct_gap_eV": 1.86, "density_g_per_cm3": 4.92, "volume_Å3_per_atom": 36.07, "magnetic_order": "antiferromagnetic", "kind_of_order_is_decided_in_this_method": false, "net_moment_μB_per_formula_unit": 0.0, "formation_energy_with_spin_orbit_eV_per_atom": -1.303, "band_gap_with_spin_orbit_eV": 1.78, "dimensions_of_bonding": 3, "is_polar": false, "nearest_neighbours_Å": {"Ti–Br": 2.58, "Tl–Br": 3.17, "Cs–Br": 3.45}, "neighbours": {"Cs": "6 Br (4 at 3.45 and 2 at 3.64 Å)", "Tl": "4 Br (2 at 3.17 and 2 at 3.30 Å) [TlBr₄, all to one side, with angles of 67, 70, 74 and 109°; 2 more Br at 3.86 Å]", "Ti": "6 Br (2 at 2.58 and 4 at 2.60 Å) [TiBr₆ octahedron]", "Br1": "1 Ti at 2.58 Å and 1 Cs at 3.64 Å", "Br2": "1 Ti at 2.60 Å, 2 Tl at 3.17 and 3.30 Å and 1 Cs at 3.45 Å"}, "lowest_mixture_of_other_formulas": [{"formula": "TlBr", "space_group": "Pm-3m", "share_of_atoms": 0.4, "formation_energy_eV_per_atom": -0.954, "structure_is_from": "the Materials Project"}, {"formula": "Cs3Ti2Br9", "space_group": "Cmc2_1", "share_of_atoms": 0.35, "formation_energy_eV_per_atom": -1.778, "structure_is_by_analogy": true}, {"formula": "CsTi2Br7", "space_group": "P2_1/m", "share_of_atoms": 0.25, "formation_energy_eV_per_atom": -1.596, "structure_is_by_analogy": true}], "energy_above_that_mixture_meV_per_atom": 64}, "structure": {"cell": {"a": 12.485, "b": 7.473, "c": 8.42, "beta": 113.34}, "sites": [["Cs", "2a", 0, 0, 0], ["Tl", "4i", 0.2103, 0, 0.694], ["Ti", "2d", 0, 0.5, 0.5], ["Br", "4i", 0.3173, 0, 0.2131], ["Br", "8j", 0.0908, 0.256, 0.3717]], "relaxed_in": "r²SCAN+U+rVV10 (U = 1.4 eV on Ti)", "before_relaxation": {"source": "a calculated one from the Alexandria database", "space_group": "R3", "cell": {"a": 8.128, "c": 21.09}, "sites": [["Cs", "3a", 0, 0, 0], ["Tl", "3a", 0, 0, 0.1978], ["Tl", "3a", 0, 0, 0.7132], ["Ti", "3a", 0, 0, 0.5121], ["Br", "9b", 0.075, 0.3928, 0.1105], ["Br", "9b", 0.0801, 0.6735, 0.2549]]}}, "notes_on_the_results": {"notes": ["The crystal's relaxation began in space group R3 with 10 atoms in the primitive cell, and didn't keep that symmetry, though it ended within 0.03 Å of some that it had lacked.", "Through its 4 Br, Tl shares edges with 2 Tl and 1 Ti, and corners with 2 Ti. Through its 6 Br, Ti shares edges with 2 Tl, and corners with 4 Tl. That count leaves out Cs.", "The magnetic order is undecided, since the lowest states are too close to rank with confidence.", "Occupations of the d shells' natural orbitals, out of 1 for each spin, with U = 1.4 eV on Ti: Ti, majority 0.99, 0.30, 0.23, 0.11 × 2 and minority 0.25, 0.22, 0.09 × 2, 0.06.", "The electrons with a U may settle in several states, and this is the lowest that a search found in this cell. The orbitals with a U have less symmetry than the starting structure, and the atoms were free to follow."]}, "run_times": {"relaxation_and_ground_state": ["The learned potential PET-MAD, first guess at the structure, which DFT may not use (10 atoms): 23 s on 4 vCPUs (Intel Xeon).", "Our DFT code, r²SCAN+U+rVV10 single point (10 atoms, 3×3×3 k-mesh, spin-polarised): 92 s on 4 vCPUs (Intel Xeon).", "Our DFT code, r²SCAN+U+rVV10 single point (20 atoms, 60 k-points, spin-polarised): 14 min on 16 vCPUs (Intel Xeon).", "Our DFT code, r²SCAN+U+rVV10 search for the lowest filling of the orbitals, 3 runs (spin-polarised, light settings): from 3.1 min (10 atoms, 8 k-points) to 9.8 min (10 atoms, 9 k-points) on 4 vCPUs (Intel Xeon), summing to 20 min.", "Our DFT code, r²SCAN+U+rVV10 single point, 4 runs (10 atoms): from 21 s (36 k-points, light settings) to 87 s (3×3×3 k-mesh, spin-polarised) on 4 vCPUs (Intel Xeon), summing to 3.3 min.", "Our DFT code, r²SCAN+U+rVV10 single point, 22 runs (spin-polarised): from 11 s (20 atoms, 8 k-points, light settings) to 2.4 min (40 atoms, 12 k-points, light settings) on 16 vCPUs, summing to 17 min.", "Our DFT code, r²SCAN+U+rVV10 relaxation, 7 runs (spin-polarised): from 20 s (10 atoms, 36 k-points, 2 steps) to 6.4 min (10 atoms, 100 k-points, 21 steps) on 16 vCPUs, summing to 24 min.", "Our DFT code, r²SCAN+U+rVV10 relaxation, 2 runs (20 atoms, spin-polarised): 17 min (60 k-points, 9 steps) and 35 min (18 k-points, 29 steps) on 32 vCPUs (Intel Xeon).", "Our DFT code, r²SCAN+U+rVV10 single point with band energies, 3 runs (20 atoms, spin-polarised): from 18 s (12 k-points, bands at 13 k-points) to 69 s (60 k-points, bands at 95 k-points) on 16 vCPUs, summing to 2.4 min.", "Our DFT code, r²SCAN+U+rVV10+SOC single point with band energies (20 atoms, 12 k-points, bands at 13 k-points): 74 s on 16 vCPUs (Intel Xeon).", "Together these used 45 vCPU-hours."]}}